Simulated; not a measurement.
{"formula": "Rb2(O2)F2", "space_group": "P2_1/c", "property": "magnetic ground state among collinear orders", "method": {"name": "r²SCAN", "program": "dft", "known_error": "On insulators without a U in our tests, it told rightly whether a magnet has a net moment or is an antiferromagnet in 124 of 135, missed measured ordered moments by 0.4 μB on average, and gave an order to 9 of 22 that really have none. Its competing phases and elements may have used any of our builds. Put on one zero, their energies agreed within 0.13 meV per atom in nine of ten, but about one magnetic run in fifty ended in another state."}, "notes": ["The formula unit of a net moment is RbOF.", "The moments are spins alone, and a site's is that within a sphere whose radius is about 0.4 of its atom's shortest bond.", "Where the moments lie on non-metals, the gap in r²SCAN can be far narrower than a hybrid functional's."], "caution": "Some of these results are doubtful; see the notes after them.", "structure": {"cell": {"a": 8.986, "b": 3.889, "c": 7.868, "beta": 103.94}, "sites": [["Rb", "4e", 0.1633, 0.2496, 0.1699], ["O", "4e", 0.5, 0.5374, 0.4258], ["F", "4e", 0.1534, 0.7494, 0.9173]], "relaxed_in": "r²SCAN", "starting_structure": "a calculated one from the Alexandria database"}, "values": {"magnetic_order": "ferromagnetic", "kind_of_order_is_decided_in_this_method": false, "net_moment_μB_per_formula_unit": 1.0, "magnetisation_T": 0.17, "site_moments_μB": {"O": 0.57}, "list_of_orders": [{"order": "parallel spins", "energy_meV_per_magnetic_atom": 0}, {"order": "spins opposed in none of the O–O pairs at 3.38 Å, none at 6.71 Å and all at 8.78 Å", "energy_meV_per_magnetic_atom": 0.0}, {"order": "spins opposed in half of the O–O pairs at 3.38 Å, all at 6.71 Å and none at 8.78 Å", "energy_meV_per_magnetic_atom": 0.1}, {"order": "spins opposed in half of the O–O pairs at 3.38 Å, all at 6.71 Å and all at 8.78 Å", "energy_meV_per_magnetic_atom": 0.1}]}, "ground_state": {"method": "r²SCAN", "program": "dft", "energy_above_hull_meV_per_atom": 49}, "notes_on_the_results": {"notes": ["By their coarse meshes of k-points, the list's energies can be several meV off.", "The lowest orders that were compared lie within 1 meV per magnetic atom of each other, so in this method the crystal would order only below about 10 K, if at all, unless other pairs of spins couple more strongly.", "The magnetic order is undecided, since the lowest states are too close to rank with confidence. One of them has opposed spins and no net moment, and the values are for another.", "This is the lowest state found from 14 collinear starts. The list's distances and energies, per O, are from rougher runs with fewer k-points, on the structure relaxed from parallel spins. With the full k-points, and relaxed only where that promised a gain, the best other state lies within 0.1 meV per O of it. The list leaves out further states, from +0.1 up."]}}